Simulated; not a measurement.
{"subject": "Diffusion of one W adatom at a B step (with a triangular microfacet) of Ru(0001)", "series": ["Adatoms at a B step (with a triangular microfacet) of Ru(0001), in which the adatom changes", "W adatoms at a B step (with a triangular microfacet) of metals' close-packed faces, in which the substrate's metal changes"], "substrate": "The cell has Ru₁₀₈ and one adatom, in 8.07 × 19.12 Å at 90°, and is 24.6 Å high. It was cut from the hcp crystal (a = 2.691 Å in PBEsol, and r²SCAN+rVV10's c/a of 1.577), with close-packed rows along x, and its lowest 54 atoms are held. The slab is the vicinal (1 0 -1 8) face, whose straight steps have no kinks and lie only four or five rows apart. The clean slab was relaxed in each semilocal method, also from one random shake, which found nothing lower by over 0.02 eV. No other reconstruction was tried, whatever the real face does.", "method": {"PBEsol": "Plane-wave PAW in the DFT code, with a cutoff of 420 eV (the middle of a smooth one), 4 × 2 k-points shifted off Γ, Gaussian smearing of 0.15 eV extrapolated to zero, and a dipole correction. Spin is collinear, with a free moment. Each site and saddle is converged to 0.03 eV/Å on DFT's own forces, and each saddle's DFT curvature along its path is negative or nearly zero, unless a doubt says otherwise. Forces had an SCF tolerance of 1e-6 eV an atom, which is looser than the default. Each energy had the default, and the program's search for lower electronic states. In a magnetic slab that search keeps the order of the slab's moments.", "r²SCAN+rVV10": "Converged in the same way at its own lattice constant (+0.2%), with a cutoff of 450 eV. Its points began at PBEsol's, and it had no search of its own for other sites or paths.", "RPBE": "Converged in the same way at its own lattice constant (+1.6%), with a cutoff of 420 eV. Its points began at PBEsol's, and it had no search of its own for other sites or paths.", "search": "The learned potential PET-MAD-S v1.6.0 and then PET-OMAD-S v1.0.0, corrected to this case's 42 PBEsol points, proposed the structures. From 17 unlike places it found 8 sites and traced 6 paths between sites, and 1 exchange with one surface atom, of which DFT followed the lowest if it came within about 0.6 eV of the hops. Every energy here is DFT's, but which sites a saddle joins, and the stability of each point in other directions, rest on that corrected potential.", "left_out": "The energies have no zero-point or thermal part, and no spin–orbit coupling. The cell is neutral, and the surface has no defects but those named."}, "known_errors": ["Against 5 measured barriers along steps, r²SCAN+rVV10's median error is 35% (0.27 eV), and against 10 measured Ehrlich–Schwoebel barriers it is 0.15 eV (120% of their mean size), with 0.68 eV the worst. PBEsol's are 39% and 136%, and RPBE's 30% and 98%. Always guessing the median measured value would err by 18% and 0.05 eV (44%), so both miss our marks. It was noticed afterwards that one measured descent probably counts from a trap at the step's brink. Counted so, r²SCAN+rVV10's median error falls to 0.10 eV (85%), which still misses. Real steps have kinks, at which descent can be easier. On flat faces, mostly of metals, r²SCAN+rVV10's barriers have a median error of 26% against 87 measurements, which misses our mark of 20%.", "Against 26 measured adsorption energies of metal atoms, nearly all on metals, r²SCAN+rVV10's median error is 26% (0.53 eV; always guessing the measured median gives 15%), and it binds too strongly in 21. That misses our mark of 10%.", "A harder search from other starts, begun on another potential, was made for 7 random cases of this sort (1 slower one had not ended, and may do worse). It changed none of 27 barriers by over 0.03 eV, and 1 more had a value in only one of the searches. Rearranged structures are only met by chance, and it met one over 0.1 eV below the usual search's lowest in none of those cases.", "In 4 random cases at steps, one more layer with a finer k-mesh and more vacuum changed barriers by a mean of 0.02 eV (4% of their mean size) and at most 0.05 eV, and adsorption energies by a mean of 0.01 eV (1% or less of their mean size) and at most 0.01 eV. It changed one case's Ehrlich–Schwoebel barriers by more, from +0.09 to -0.06 eV by a hop, and from -0.07 to -0.16 by exchange. Wider terraces weren't tried. "], "meanings": "An adsorption energy is from the clean slab and the free atom, and is negative where the atom binds. The terrace's hop runs along the step, between the first and second rows behind the edge's own. A barrier for descending counts from the lowest site at the brink, or from the terrace's if the brink has none. An Ehrlich–Schwoebel barrier is the descent's saddle less that of the terrace's hop. In an exchange the adatom takes the place of an atom of the edge, and pushes it out to the step's foot. Exchange on the terrace and along the foot isn't covered, though on some (100) faces it is the terrace's easier move.", "doubts": ["Some of these results are doubtful; see the notes after them."], "energies_eV": {"barrier for hopping on the terrace": {"PBEsol": 0.621, "RPBE": 0.586}, "barrier for hopping along the step's foot": {"PBEsol": 0.87, "r²SCAN+rVV10": 0.878, "RPBE": 0.774}, "barrier for descending by a hop": {"PBEsol": 1.218, "r²SCAN+rVV10": 1.144, "RPBE": 1.052}, "barrier for descending by exchange": {"PBEsol": 0.522, "r²SCAN+rVV10": 0.458, "RPBE": 0.458}, "adsorption energy at the step's foot": {"PBEsol": -8.264, "r²SCAN+rVV10": -7.376, "RPBE": -6.729}, "adsorption energy in the rearranged structure": {"PBEsol": -8.469}}, "agreement_between_methods": ["The barrier for hopping along the step's foot spans 0.104 eV among these 3 methods, or 12% of their mean size.", "The adsorption energy at the step's foot spans 1.535 eV among these 3 methods, or 21% of their mean size.", "Of descent by a hop and descent by exchange, descent by exchange is lower in PBEsol, r²SCAN+rVV10 and RPBE.", "They agree on the sign of each energy that more than one of them gives."], "rates_per_second": {"about": "At 25, 100, 250 and 400 °C, for crossing one copy of that saddle from the site that its barrier counts from, by transition-state theory with no tunnelling or recrossing. Every method takes PBEsol's prefactors, which treat the adatom alone, on a held slab, as a quantum harmonic oscillator. The prefactors haven't been checked against measurements, and an error of 0.1 eV in a barrier changes a rate 49-fold at 25 °C and 5.6-fold at 400 °C.", "hopping on the terrace": {"prefactor": "2.4e12, 2.4e12, 2.4e12, 2.4e12 (from vibrations of 2.9, 3.0 and 5.8 THz at the site, and 3.7 and 5.6 THz across the saddle)", "PBEsol": "7.7e1, 9.9e3, 2.5e6, 5.4e7", "r²SCAN+rVV10": "4.6e1, 6.6e3, 1.9e6, 4.3e7", "RPBE": "3.0e2, 2.9e4, 5.4e6, 9.8e7", "fastest_over_slowest": "6.5, 4.4, 2.9, 2.3"}, "hopping along the step's foot": {"prefactor": "1.8e12, 1.8e12, 1.8e12, 1.8e12 (from vibrations of 2.3, 3.0 and 5.0 THz at the site, and 4.4 and 4.5 THz across the saddle)", "PBEsol": "3.5e-3, 3.1e0, 7.3e3, 5.4e5", "r²SCAN+rVV10": "2.5e-3, 2.4e0, 6.1e3, 4.7e5", "RPBE": "1.5e-1, 6.2e1, 6.2e4, 2.8e6", "fastest_over_slowest": "57, 25, 10, 6"}, "descending by a hop": {"prefactor": "2.4e12, 2.4e12, 2.4e12, 2.4e12 (from vibrations of 2.9, 2.9 and 5.8 THz at the site, and 3.7 and 5.4 THz across the saddle)", "PBEsol": "6.3e-9, 8.6e-5, 4.5e0, 1.8e3", "r²SCAN+rVV10": "1.1e-7, 8.6e-4, 2.3e1, 6.6e3", "RPBE": "4.0e-6, 1.5e-2, 1.8e2, 3.2e4", "fastest_over_slowest": "6.4e2, 1.7e2, 40, 17"}, "descending by exchange": {"prefactor": "2.4e12, 2.4e12, 2.4e12, 2.4e12 (assumed to be that for hopping on the terrace, so these rates may be tenfold off or more)", "PBEsol": "3.6e3, 2.1e5, 2.2e7, 3.0e8", "r²SCAN+rVV10": "4.4e4, 1.6e6, 9.3e7, 8.9e8", "RPBE": "4.4e4, 1.6e6, 9.3e7, 8.9e8", "fastest_over_slowest": "12, 7.3, 4.1, 3"}}, "sites_and_saddles_in_PBEsol": {"terrace site": {"nearest_neighbours_A": "1 Ru at 2.32, 1 Ru at 2.33, 1 Ru at 2.36", "distance_beyond_the_edge's_row_A": -3.78, "height_over_the_edge's_row_A": 1.76, "most_displaced_atom_of_the_slab": "Ru, by 0.14 Å", "adatom's_Bader_charge_e": 0.47, "adatom's_Hirshfeld_moment_muB": 0.0, "change_in_the_work_function_eV": -0.4, "atoms_around_the_adatom_A": "W 0.00 0.00 0.00; Ru -1.43 -0.45 -1.78; Ru 1.43 -0.45 -1.78; Ru 0.00 2.01 -1.24; Ru 0.00 -2.67 -2.35; Ru 2.71 1.92 -1.34; Ru -2.71 1.92 -1.34; Ru 0.00 0.85 -3.70"}, "saddle on the terrace": {"energy_over_the_terrace_site_eV": 0.621, "nearest_neighbours_A": "1 Ru at 2.26, 1 Ru at 2.27, 1 Ru at 2.60", "distance_beyond_the_edge's_row_A": -3.26, "height_over_the_edge's_row_A": 1.72, "most_displaced_atom_of_the_slab": "Ru, by 0.20 Å", "adatom's_Bader_charge_e": 0.44, "adatom's_Hirshfeld_moment_muB": 0.0, "change_in_the_work_function_eV": -0.38, "adatom's_rough_share_of_the_motion_along_the_path": 0.88, "atoms_around_the_adatom_A": "W 0.00 0.00 0.00; Ru 0.57 -1.05 -1.92; Ru -0.98 1.55 -1.34; Ru 1.78 1.40 -1.28; Ru -2.22 -0.90 -1.87; Ru 0.44 3.62 -0.94; Ru 3.20 -0.91 -1.92; Ru -0.88 0.34 -3.75; Ru -0.89 -3.18 -2.46; Ru -3.63 1.42 -1.43; Ru 0.45 2.60 -3.24; Ru 1.80 0.33 -3.77"}, "site at the brink": {"energy_over_the_terrace_site_eV": 0.196, "nearest_neighbours_A": "1 Ru at 2.31, 2 Ru at 2.34", "distance_beyond_the_edge's_row_A": -1.39, "height_over_the_edge's_row_A": 1.73, "most_displaced_atom_of_the_slab": "Ru, by 0.15 Å", "adatom's_Bader_charge_e": 0.46, "adatom's_Hirshfeld_moment_muB": 0.0, "change_in_the_work_function_eV": -0.37, "atoms_around_the_adatom_A": "W 0.00 0.00 0.00; Ru 0.00 1.88 -1.33; Ru -1.43 -0.51 -1.78; Ru 1.43 -0.51 -1.78; Ru 2.73 1.75 -1.35; Ru -2.73 1.75 -1.35; Ru 0.00 -2.73 -2.34; Ru 0.00 0.79 -3.68"}, "saddle of the descent by a hop": {"energy_over_the_terrace_site_eV": 1.414, "nearest_neighbours_A": "2 Ru at 2.23", "distance_beyond_the_edge's_row_A": 0.87, "height_over_the_edge's_row_A": 1.54, "most_displaced_atom_of_the_slab": "Ru, by 0.12 Å", "adatom's_Bader_charge_e": 0.37, "adatom's_Hirshfeld_moment_muB": 0.38, "cell's_moment_muB": 0.33, "change_in_the_work_function_eV": -0.32, "adatom's_rough_share_of_the_motion_along_the_path": 0.96, "atoms_around_the_adatom_A": "W 0.00 0.00 0.00; Ru 1.44 -0.50 -1.62; Ru -1.44 -0.50 -1.62; Ru 0.00 -2.70 -2.14; Ru 0.00 0.86 -3.44; Ru -4.04 -0.52 -1.71; Ru -2.72 -2.72 -2.17; Ru 2.72 -2.72 -2.17; Ru 2.70 0.87 -3.44; Ru -2.70 0.87 -3.44"}, "saddle of the descent by exchange": {"energy_over_the_terrace_site_eV": 0.718, "nearest_neighbours_A": "1 Ru at 2.24, 1 Ru at 2.37, 1 Ru at 2.39", "distance_beyond_the_edge's_row_A": -0.75, "height_over_the_edge's_row_A": 1.23, "most_displaced_atom_of_the_slab": "Ru, by 1.18 Å, with its neighbours 1 W at 2.24, 1 Ru at 2.50 Å", "adatom's_Bader_charge_e": 0.55, "adatom's_Hirshfeld_moment_muB": 0.0, "change_in_the_work_function_eV": -0.27, "adatom's_rough_share_of_the_motion_along_the_path": 0.36, "atoms_around_the_adatom_A": "W 0.00 0.00 0.00; Ru 0.14 2.12 -0.69; Ru -1.39 -1.22 -1.49; Ru 1.44 -1.20 -1.48; Ru -2.67 1.03 -0.99; Ru 2.73 1.06 -1.01; Ru 0.04 0.07 -3.32; Ru -1.30 2.37 -2.79; Ru 1.39 2.37 -2.83; Ru 0.03 -3.46 -2.02"}, "site at the step's foot": {"nearest_neighbours_A": "1 Ru at 2.41, 1 Ru at 2.44, 1 Ru at 2.45, 2 Ru at 2.65", "distance_beyond_the_edge's_row_A": 2.33, "height_over_the_edge's_row_A": -0.18, "most_displaced_atom_of_the_slab": "Ru, by 0.12 Å", "adatom's_Bader_charge_e": 0.52, "adatom's_Hirshfeld_moment_muB": 0.0, "change_in_the_work_function_eV": -0.12, "atoms_around_the_adatom_A": "W 0.00 0.00 0.00; Ru 0.00 -1.04 -2.18; Ru 1.39 1.28 -1.55; Ru -1.39 1.28 -1.55; Ru 1.36 -2.26 -0.30; Ru -1.36 -2.26 -0.30; Ru 2.71 -0.97 -2.07; Ru -2.71 -0.97 -2.07; Ru 0.00 3.60 -1.14; Ru 0.00 1.00 -3.84"}, "saddle along the step's foot": {"energy_over_the_terrace_site_eV": 0.028, "nearest_neighbours_A": "1 Ru at 2.30, 1 Ru at 2.36, 2 Ru at 2.48", "distance_beyond_the_edge's_row_A": 1.98, "height_over_the_edge's_row_A": -0.16, "most_displaced_atom_of_the_slab": "Ru, by 0.43 Å", "adatom's_Bader_charge_e": 0.52, "adatom's_Hirshfeld_moment_muB": 0.0, "change_in_the_work_function_eV": -0.1, "adatom's_rough_share_of_the_motion_along_the_path": 0.8, "atoms_around_the_adatom_A": "W 0.00 0.00 0.00; Ru 0.00 -2.30 -0.01; Ru 0.00 1.75 -1.57; Ru 1.36 -0.65 -1.97; Ru -1.36 -0.65 -1.97; Ru 2.70 -2.01 -0.22; Ru -2.71 -2.01 -0.22; Ru 2.70 1.64 -1.57; Ru -2.70 1.64 -1.57; Ru 0.00 -2.94 -2.55"}, "rearranged structure": {"energy_over_the_terrace_site_eV": -1.047, "nearest_neighbours_A": "2 Ru at 2.49, 1 Ru at 2.54, 1 Ru at 2.59, 1 Ru at 2.68, 1 Ru at 2.74, 1 Ru at 2.75, 1 Ru at 2.76", "distance_beyond_the_edge's_row_A": 0.15, "height_over_the_edge's_row_A": -0.03, "most_displaced_atom_of_the_slab": "Ru, by 2.59 Å, with its neighbours 1 W at 2.49, 2 Ru at 2.50, 1 Ru at 2.67, 1 Ru at 2.69 Å", "adatom's_Bader_charge_e": 0.68, "adatom's_Hirshfeld_moment_muB": 0.0, "change_in_the_work_function_eV": -0.08, "atoms_around_the_adatom_A": "W 0.00 0.00 0.00; Ru 1.40 1.98 0.54; Ru -1.32 1.19 -1.75; Ru 0.05 -1.11 -2.28; Ru 1.41 1.17 -1.83; Ru -2.68 -0.17 0.01; Ru -1.32 -2.36 -0.46; Ru 1.40 -2.32 -0.45; Ru 2.76 -0.04 0.02; Ru 0.05 3.41 -1.26; Ru -2.65 -1.14 -2.28; Ru 2.74 -1.12 -2.29; Ru 0.04 0.88 -4.03"}}, "clean_surface": {"work_function_eV": {"PBEsol": 4.85, "r²SCAN+rVV10": 4.81, "RPBE": 4.54}, "largest_Hirshfeld_moment_of_an_atom_muB": {"PBEsol": 0.0, "r²SCAN+rVV10": 0.88, "RPBE": 0.0}}, "free_atom": {"moment_muB": {"PBEsol": 6.0, "r²SCAN+rVV10": 6.0, "RPBE": 6.0}, "note": "Each is that method's lowest state, while the real atom has 4 unpaired electrons (by ASE's table)."}, "notes_on_the_results": {"doubts": ["The search met a structure in which the atom has gone beneath the surface, or displaced or reacted with its atoms, and which is 0.21 eV lower in PBEsol. So any barriers are those of a metastable adatom. In PBEsol that structure is the exchange's end.", "For the terrace site, saddle of the descent by a hop and saddle along the step's foot, the program warned in r²SCAN+rVV10 that it couldn't confirm the electronic state as the lowest.", "The clean slab is magnetic in r²SCAN+rVV10 (up to 0.88 μB on an atom), but not in PBEsol and RPBE. That magnetism may be an error of the functional, which its values then carry."]}, "run_times": ["r²SCAN+rVV10 relaxation of a bulk metal in the DFT code (2 atoms): 12 s on 8 vCPUs (AMD EPYC).", "r²SCAN+rVV10 relaxation of a clean slab (108 atoms): 201 s on one H100.", "PBEsol relaxation of a bulk metal in the DFT code (2 atoms): 8 s on 8 vCPUs (AMD EPYC).", "PBEsol relaxation of a clean slab, 2 runs (108 atoms): 13 to 35 s each on one H100.", "search for sites and paths on the learned potential PET-MAD-S v1.6.0 (109 atoms): 447 s on 8 vCPUs (AMD EPYC).", "PBEsol single points that steer the search in the DFT code, 8 runs (109 atoms): 13 to 29 s each on one H100.", "search for sites and paths on the learned potential PET-OMAD-S v1.0.0, corrected to the DFT points so far, 5 runs (109 atoms): 190 to 640 s each on 8 vCPUs (AMD EPYC, Intel Xeon).", "PBEsol points that settle a minimum, and its search for lower states, in the DFT code, 4 runs (109 atoms): 46 to 71 s each on one H100.", "PBEsol points that settle a saddle, and its search for lower states, in the DFT code, 4 runs (109 atoms): 60 to 92 s each on one H100.", "PBEsol single point of a clean slab, with the search for lower states, in the DFT code (108 atoms): 27 s on one H100.", "PBEsol states of a free atom in the DFT code (1 atoms): 13 s on 8 vCPUs (AMD EPYC).", "PBEsol single points for the adatom's vibrations in the DFT code, 6 runs (109 atoms): 25 to 64 s each on one H100.", "r²SCAN+rVV10 single point of a clean slab, with the search for lower states, in the DFT code (108 atoms): 150 s on one H100.", "r²SCAN+rVV10 states of a free atom in the DFT code (1 atoms): 31 s on 8 vCPUs (AMD EPYC).", "r²SCAN+rVV10 points that settle a minimum, and its search for lower states, in the DFT code, 3 runs (109 atoms): 333 to 356 s each on one H100.", "r²SCAN+rVV10 points that settle a saddle, and its search for lower states, in the DFT code, 4 runs (109 atoms): 195 to 399 s each on one H100.", "RPBE relaxation of a bulk metal in the DFT code (2 atoms): 8 s on 8 vCPUs (AMD EPYC).", "RPBE relaxation of a clean slab, 2 runs (108 atoms): 15 to 30 s each on one H100.", "RPBE single point of a clean slab, with the search for lower states, in the DFT code (108 atoms): 28 s on one H100.", "RPBE states of a free atom in the DFT code (1 atoms): 13 s on 8 vCPUs (AMD EPYC).", "RPBE points that settle a minimum, and its search for lower states, in the DFT code, 3 runs (109 atoms): 42 to 62 s each on one H100.", "RPBE points that settle a saddle, and its search for lower states, in the DFT code, 4 runs (109 atoms): 55 to 90 s each on one H100."]}